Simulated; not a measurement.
{"formula": "YInO3", "space_group": "P6_3cm", "property": "point defect", "of": {"defect": "In on Y's site", "site": ["Y", "4b", "1/3", "2/3", 0.0356]}, "method": {"name": "DD-RSH-CAM supercell at one k-point, with the atoms relaxed from where r²SCAN left them after a search in PBEsol, and corrected for its size, with r²SCAN's changes of energy in a larger supercell of 210 atoms", "program": "VASP 6.6.1, with our DFT code for the band gap and the permittivities, and pydefect 0.10.1 for the correction", "known_error": "This sort of defect wasn't checked systematically, but donors' levels deeper than 0.1 eV were 0.4 eV from measured ones on average, and anion vacancies' 0.2 eV; those tests had no larger supercell and no relaxation in the hybrid."}, "notes": ["An electron that might trap itself beside it wasn't sought. This In has no valence electron left to give once the defect's charge is 0, so at +2 the further holes are on the host's atoms. Only the nearest neighbours are listed, so longer bonds may be left out. An element's sites are numbered in the order in which the structure lists them.", "The remaining notes are on the crystal's structure and ground state.", "The gap in r²SCAN is typically 20 to 30% too narrow, by our tests."], "caution": "Some of these results are doubtful; see the notes after them.", "values": {"host_band_gap_eV": 4.77, "stable_charges": [2, 0], "transition_levels": [{"charges": "+2/0", "above_valence_band_eV": 1.41, "below_conduction_band_eV": 3.36}]}, "structure": {"cell": {"a": 6.288, "c": 12.27}, "sites": [["Y", "2a", 0, 0, 0], ["Y", "4b", "1/3", "2/3", 0.0356], ["In", "6c", 0.3334, 0, 0.2702], ["O", "2a", 0, 0, 0.3022], ["O", "4b", "1/3", "2/3", 0.2422], ["O", "6c", 0.3059, 0, 0.0991], ["O", "6c", 0.3622, 0, 0.4397]], "relaxed_in": "r²SCAN", "starting_structure": "a measured one from the Crystallography Open Database"}, "ground_state": {"method": "r²SCAN", "program": "our DFT code", "energy_above_hull_meV_per_atom": 4, "magnetic_order": "none"}, "notes_on_the_results": {"notes": ["Charges from +4 to −2 were calculated, in a supercell of 90 atoms whose images lie 10.9 Å apart. There, at one mean-value k-point, away from Γ, VASP relaxed 62 defect structures with PBEsol, and then, with r²SCAN, the best at each charge that the defect held. A relaxation stops, often at its first step in the second functional, once it is predicted to gain under 4 meV more in the first or 8 meV in the second, and that gain is counted. One that runs out of steps may have up to 50 meV left. The size correction (after Kumagai and Oba) uses a static permittivity of 12.5 to 12.7 by axis. Each of two sites of Y had its own search through the charges. The numbers here are for the site Y2, on which the defect costs least in r²SCAN, to within 0.1 eV, in mid-gap.", "VASP then relaxed the perfect cell and three of the defect's structures in DD-RSH-CAM, on the same lattice. The perfect cell's atoms moved by up to 0.02 Å, which gained 0.05 eV, and the defect's structures were given the same moves beforehand. The valence-band top is the perfect cell's highest level, moved by r²SCAN's step from its k-point to the true top. The gap of 4.77 eV is DD-RSH-CAM's by our DFT code on r²SCAN's structure, plus the 0.04 eV by which relaxing widened it at the cell's k-point. DD-RSH-CAM's share of exact exchange falls from 100% at short range to 25% at long range, which is the inverse of the crystal's electronic permittivity, and is half way between at 0.3 Å.", "With r²SCAN, VASP also relaxed the states that are stable or nearly so in a larger supercell, of 210 atoms whose images lie 13.8 Å apart, and corrected them likewise. That changed their energies by −0.05 eV at +2, −0.02 eV at +1 and −0.03 eV at 0. DD-RSH-CAM wasn't run in that cell, and its energies at those charges are given the same changes.", "As the Fermi level rises through the gap, the defect's charge goes from +2 to 0. (+2/0) lies 1.41 eV above the valence-band top and 3.36 eV below the conduction-band bottom. It takes more than one electron at once (negative U), and there the charge +1 lies 0.17 eV higher. No negative state was found to be stable in the gap.", "Counting from the valence-band top, the study from r²SCAN's energies, in HSE06's gap of 3.6 eV, has (+2/+1) unsettled at 0.03 eV; (+1/0) at 0.61 eV. That puts (+1/0) 2.96 eV below HSE06's conduction-band bottom. That study's energy at a charge of +1 isn't plain r²SCAN's, whose self-interaction tends to spread a carrier. The trapped hole's energy is taken from its orbital, as calculated in the same structure without that carrier.", "At a charge of 0, it has 6 O at 2.24 Å, where Y had 7 O at 2.32 to 2.56 Å (of which 1 O is now 3.06 Å away). At a charge of +2, it has 6 O at 2.07 to 2.50 Å, where Y had 7 O at 2.32 to 2.56 Å (of which 1 O is now 2.79 Å away), and lies 0.4 Å off the site, and one O atom has moved 1.5 Å off its site, and two O have formed a bond of 1.45 Å.", "The defect's own relaxation in DD-RSH-CAM gained 0.13 eV at +2, 0.04 eV at +1 and 0.08 eV at 0. With self-interaction taken out, the study in r²SCAN traps a hole 0.61 eV from the valence-band top, at a charge of +1. Methods can differ by half an eV or more on such a carrier, even on one structure.", "The following capture's numbers are only for information, and aren't settled, since one of its two states isn't counted as stable. At a charge of +2 the defect can capture an electron from the conduction-band bottom, which frees 3.19 eV. Its luminescence isn't settled, since a carrier has a wide orbital, which in so small a cell gains too much by exchange with itself, so these numbers are only for information. The atoms then move, by 9.4 amu^½ Å in mass-weighted distance, and give 2.89 eV to phonons, so the emission peaks at 0.30 eV. Of that relaxation, 0.24 eV is the correction for the cell's size, mostly for the ions' polarisation beyond it. The motion and its forces are only those within the cell. By the forces that set off that motion, the phonons' mean energy is 13 meV, and so the Huang–Rhys factor is 222. That makes the band 0.46 eV wide at half its height in the cold, and 0.92 eV at 300 K. The two states' parabolas cross 0.01 eV up, which is the classical barrier to capture without light. Any error in DD-RSH-CAM's gap passes into these energies. This capture is at the level (+2/+1), 1.58 eV above the valence-band top and 3.19 eV below the conduction-band bottom. That isn't among the levels above, since the state at a charge of +1 misses being stable by 0.17 eV where it comes nearest. In that state, with one unpaired electron and 78% of the atoms' spin on one O, it has 6 O at 2.21 to 2.25 Å, where Y had 7 O at 2.32 to 2.56 Å (of which 1 O is now 3.08 Å away).", "The levels on the other site are only for information, and are from r²SCAN's energies in the first supercell, counted from HSE06's valence-band top. On Y1 it costs 0.07 eV more in mid-gap, and has (+2/+1) unsettled at 0.14 eV; (+1/0) at 0.62 eV.", "In the study in r²SCAN, the last hole at a charge of +2 is bound hardly more deeply, if at all, than one that traps itself in the perfect crystal, which gains 0.37 eV with its self-interaction avoided. So it may belong or pass to the host, and that charge may not be stable. In our tests on nine oxides of Zn, Cd or main-group metals, DD-RSH-CAM's gap was always wider than the measured one, by 0.7 eV on average. So this gap may be too wide, and levels may lie nearer one edge or both than is given.", "The remaining notes are on the crystal's structure and ground state.", "Learned potentials relaxed some other structures of this formula and put them higher, and DFT didn't calculate them, so one may still be lower."]}, "run_times": {"this_property": ["Our DFT code, r²SCAN DFPT permittivity and Born charges with their ground state (30 atoms, 75 k-points, further k-points of its own for the field's response): 63 s on 4 vCPUs (AMD EPYC 9R45).", "Our DFT code, RPA@r²SCAN dielectric matrix at one q-point with its ground state (30 atoms, 4 k-points, 1,753 empty bands, 150 eV screening cutoff): 55 s on 16 vCPUs (AMD EPYC).", "Our DFT code, DD-RSH-CAM single point (30 atoms, 32 k-points): 67 s on 16 vCPUs (AMD EPYC).", "Our DFT code, DD-RSH-CAM's screened stand-in single point with band energies (30 atoms, 32 k-points, bands at 3 k-points): 1.9 min on 16 vCPUs (AMD EPYC).", "Our DFT code, r²SCAN single point (30 atoms, 32 k-points): 22 s on 4 vCPUs (Intel Xeon 6975P-C).", "Our DFT code, HSE06 single point with band energies (30 atoms, 32 k-points, bands at 3 k-points): 97 s on 16 vCPUs (AMD EPYC).", "Our DFT code, r²SCAN single point with band energies (30 atoms, 75 k-points, bands at 4 k-points): 42 s on 4 vCPUs (Intel Xeon Platinum 8488C).", "Our DFT code, r²SCAN DFPT Γ-point phonons, permittivity and Born charges with their ground state (30 atoms, 75 k-points, further k-points of its own for the field's response): 14 min on 4 vCPUs (Intel Xeon Platinum 8375C).", "pydefect, finite-size charge corrections, 78 runs: 2 to 7 s each on 4 vCPUs, summing to 3.7 min.", "Its runs, timed or not, include those on the perfect crystal, and the semilocal search for the defect's structures."]}}